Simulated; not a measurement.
{"title": "On MnCl₂(10-14), one Mn atom takes 1 NH₃", "sort": "ligand addition", "process": "A model of a step in thermal atomic layer etching. Materials and reagents are varied systematically, so this pair needn't be a known or workable etch.", "surface": "MnCl₂(10-14). The reacting atom is one of the top Mn atoms, chosen for its low coordination. It starts with 5 Cl as neighbours, of which no Cl is terminal.", "notation": "Each energy is that of its equation's right side less the left, so it's negative where energy is released. What isn't in square brackets is a gas.", "series": [{"series": "On chlorides, heavier halides and chlorinated surfaces, a metal atom takes 1 NH₃", "what_changes": "the surface", "here": "MnCl₂(10-14)"}, {"series": "On the (10-14) face of a dichloride of the CdCl₂ type, a metal atom takes 1 NH₃", "what_changes": "the compound", "here": "MnCl₂"}, {"series": "On MnCl₂(10-14), one Mn atom takes 1 of a neutral base", "what_changes": "the ligand", "here": "NH₃"}, {"series": "On MnCl₂(10-14), one Mn atom takes one NH₃ after another", "what_changes": "their number", "here": 1}], "method": {"slab": "The slab was cut from the crystal, at r²SCAN+rVV10's lattice, as a stoichiometric and nonpolar one whose ending the learned potential PET-MAD chose. Both its sides were relaxed in r²SCAN+rVV10 before its lowest atoms were held. Its ions start in high spin, all parallel. The searches for lower electronic states keep that order, and no Hubbard U is used. For this record DFT relaxed all but the 18 held atoms of the slab's 72 (Mn₂₄Cl₄₈), in a periodic cell of 13.15 by 13.15 Å at 66° (1.58 nm²) that is 27.5 Å high.", "dft": "Plane-wave PAW DFT in our DFT code, with a cutoff of 570 eV (around which the plane waves fade out), the Γ point alone, Gaussian smearing of 0.02 eV and a dipole correction. Each gas is one molecule in a box, at the same cutoff. Structures were converged on r²SCAN+rVV10's own forces, to 0.03 eV/Å unless a doubt says otherwise, by our optimiser, in which a learned potential only chooses the next point. Each energy is then a single point with a search for lower electronic states, magnetic ones included. The values in HSE06-D3(BJ), rev-vdW-DF2, RPBE and ωB97M-V are such single points on r²SCAN+rVV10's structures, and not those methods' own minima or saddles. RPBE has no dispersion term, so can put a state that dispersion binds, as it does a large adsorbed molecule, far too high.", "search": "Each changed surface was searched with the potential PET-MAD-S 1.6, learned from r²SCAN without spin, with D3(BJ) added, in 144 to 480 relaxations from random starts, short hot dynamics, ligands placed anew and hops of anions. That potential was shown Mg in place of Mn. The lowest forms were then annealed and ranked again by a second learned potential, for further starts. Only forms in which every ligand is whole and bonded to the reacting atom, and no other metal atom has moved by over 1.6 Å, were counted. Those counts include a deeper search, from new starts and with more moves of anions, for the surface without its Mn atom and 2 Cl. The vacancy was also searched without the limit on moves, which gained 0.1 eV at most. Molecules' shapes and spins were searched with the learned potential OrbMol-v2. DFT relaxed the lowest one or few of each, and its own lowest is given. A lower form may exist.", "crystal": "The bulk crystal is MnCl₂ in the space group R-3m, relaxed in r²SCAN+rVV10, with a 7×7×7 mesh of k-points. It starts as a ferromagnet, and its largest moment in μB ends at 4.6 in HSE06-D3(BJ), 4.6 in RPBE, 4.5 in rev-vdW-DF2, 4.6 in r²SCAN+rVV10 and 4.6 in ωB97M-V."}, "known_errors": ["This sort of step hasn't been checked against measurements on surfaces.", "A search with twice the effort and another seed led DFT to a form of one of the changed surfaces over 0.1 eV lower in 11 of 46 repeated cases (by up to 1.33 eV). Those repeats were made without any deeper search. On halides, slabs with 1.5 to 2.1 times the atoms changed 12 cases' energies by 0.076 eV on average (2.1% of their mean size), and by at most 0.22. VASP, on the same structures and where it found the same total moments, changed 26 cases' energies by 0.035 eV on average (1.3% of their mean size), and by at most 0.18. A finer k-mesh changed 24 cases' energies by 0.007 eV on average (0.2% of their mean size), and by at most 0.08.", "With two or more ligands on the atom, one search alone can miss a far lower form. ", "Molecules and crystals passed our check of the changes between like cases, against measured or tabulated enthalpies, which include the vibrations that these energies lack. r²SCAN+rVV10's mean errors, with their shares of the enthalpies' mean size, were 0.17 eV (5%) for 19 sublimations of halides, 0.10 eV (9%) for 13 gaseous dimers and adducts, 0.31 eV (33%) for 9 gas reactions that each exchange two to four F for Cl (half of it from InF₃ alone) and 0.33 eV (35%) for 4 reactions that form gaseous acetylacetonates. In the first two groups its values mostly lie above the enthalpies. On r²SCAN+rVV10's structures the four shares were 4, 8, 50 and 52% in HSE06-D3(BJ); 11, 10, 39 and 46% in rev-vdW-DF2; 43, 42, 41 and 53% in RPBE; 4, 5, 35 and 24% in ωB97M-V.", "Energies are electronic ones, extrapolated to no smearing, with no zero-point, thermal or entropy terms and no spin–orbit coupling. They hold for this slab and coverage, and the slab's size wasn't varied for this case.", "These are differences between minima. No barrier was calculated, nor any decomposition of the ligands, and each gas is the one written molecule, though some would condense or form larger ones."], "values": [{"quantity": "energy to take up the last ligand", "definition": "[the starting surface] + NH₃ → [the surface with 1 NH₃ on its Mn atom]", "eV": {"r²SCAN+rVV10": -1.08, "HSE06-D3(BJ)": -1.03, "rev-vdW-DF2": -0.97, "RPBE": -0.62, "ωB97M-V": -1.08}, "agreement": "The 4 methods with dispersion agree on the sign, and span 0.11 eV, or 10% of r²SCAN+rVV10's value. RPBE, without dispersion, has the same sign as r²SCAN+rVV10."}, {"quantity": "energy for the atom to leave with its ligands", "definition": "[the surface with 1 NH₃ on its Mn atom] → [the surface without its Mn atom and 2 Cl] + MnCl₂(NH₃)", "eV": {"r²SCAN+rVV10": 2.81, "HSE06-D3(BJ)": 2.99, "rev-vdW-DF2": 2.31, "RPBE": 0.91, "ωB97M-V": 3.07}, "agreement": "The 4 methods with dispersion agree on the sign, and span 0.76 eV, or 27% of r²SCAN+rVV10's value. RPBE, without dispersion, has the same sign as r²SCAN+rVV10."}, {"quantity": "energy for the atom to leave as its plain halide", "definition": "[the starting surface] → [the surface without its Mn atom and 2 Cl] + MnCl₂", "eV": {"r²SCAN+rVV10": 2.81, "HSE06-D3(BJ)": 3.01, "rev-vdW-DF2": 2.31, "RPBE": 1.07, "ωB97M-V": 3.09}, "agreement": "The 4 methods with dispersion agree on the sign, and span 0.78 eV, or 28% of r²SCAN+rVV10's value. RPBE, without dispersion, has the same sign as r²SCAN+rVV10."}, {"quantity": "energy of the whole removal from this site", "definition": "[the starting surface] + NH₃ → [the surface without its Mn atom and 2 Cl] + MnCl₂(NH₃)", "eV": {"r²SCAN+rVV10": 1.73, "HSE06-D3(BJ)": 1.95, "rev-vdW-DF2": 1.34, "RPBE": 0.29, "ωB97M-V": 1.99}, "agreement": "The 4 methods with dispersion agree on the sign, and span 0.65 eV, or 38% of r²SCAN+rVV10's value. RPBE, without dispersion, has the same sign as r²SCAN+rVV10."}, {"quantity": "energy of the whole removal from the bulk crystal", "definition": "[one Mn atom's share of the bulk crystal] + NH₃ → MnCl₂(NH₃)", "eV": {"r²SCAN+rVV10": 1.22, "HSE06-D3(BJ)": 1.35, "rev-vdW-DF2": 0.93, "RPBE": 0.09, "ωB97M-V": 1.37}, "agreement": "The 4 methods with dispersion agree on the sign, and span 0.44 eV, or 36% of r²SCAN+rVV10's value. RPBE, without dispersion, has the same sign as r²SCAN+rVV10."}], "states": {"about": "All of these are r²SCAN+rVV10's, unless a key names another method. An atom's number is its place in the cell, and a bonded neighbour is any atom within about 1.3 times the sum of the covalent radii. Atoms' moments are Hirshfeld's. A slab's gap and edges are those of the whole thin slab at its k-points, surface states and underside included, so they aren't the material's own. Where a molecule has no bound empty level, its LUMO is a state of its box. The dipole is the whole cell's, and is positive where its positive end is on top. Numbers differ from state to state. Positions are those of the reacting atom, its ligands and their bonded neighbours, or of the atoms around a vacancy, with the vacuum along +z.", "each": [{"state": "the starting surface", "formula": "Mn₂₄Cl₄₈", "bonded_neighbours_Å": {"Mn10": "Cl62 2.41, Cl61 2.41, Cl28 2.46, Cl59 2.59, Cl60 2.59"}, "bonds_that_tie_it_to_the_surface_Å": {"Mn10": [2.41, 2.41, 2.46, 2.59, 2.59]}, "bader_charges_e": {"Mn10": 1.41}, "moments_muB": {"cell": 120.0, "Mn10": 4.63, "sizes on the other Mn": "4.61 to 4.63"}, "gap_eV": {"r²SCAN+rVV10": 2.5, "HSE06-D3(BJ)": 4.2}, "band_edges_from_the_vacuum_eV": {"r²SCAN+rVV10": {"highest_filled": -6.2, "lowest_empty": -3.71}, "HSE06-D3(BJ)": {"highest_filled": -7.09, "lowest_empty": -2.89}}, "dipole_e_Å": 0.0, "positions_Å": "Mn10 12.88 0.41 13.81; Cl28 13.06 0.14 11.37; Cl59 15.41 -0.12 13.95; Cl60 12.34 -2.12 13.95; Cl61 13.61 2.65 14.31; Cl62 10.54 0.65 14.31"}, {"state": "the surface with 1 NH₃ on its Mn atom", "formula": "Mn₂₄NH₃Cl₄₈", "bonded_neighbours_Å": {"Mn10": "N73 2.21, Cl61 2.46, Cl62 2.46, Cl28 2.54, Cl59 2.70, Cl60 2.70"}, "bonds_that_tie_it_to_the_surface_Å": {"Mn10": [2.46, 2.46, 2.54, 2.7, 2.7]}, "ligands'_bonds_to_metal_atoms_Å": ["NH₃: N73–Mn10 2.21"], "rise_from_its_starting_place_Å": 0.26, "bader_charges_e": {"Mn10": 1.43, "N73": -1.13, "sum over the ligands": 0.09}, "moments_muB": {"cell": 120.0, "Mn10": 4.61, "sizes on the other Mn": "4.60 to 4.63"}, "gap_eV": {"r²SCAN+rVV10": 2.5, "HSE06-D3(BJ)": 4.21}, "band_edges_from_the_vacuum_eV": {"r²SCAN+rVV10": {"highest_filled": -5.54, "lowest_empty": -3.04}, "HSE06-D3(BJ)": {"highest_filled": -6.44, "lowest_empty": -2.23}}, "dipole_e_Å": 0.58, "positions_Å": "Mn10 12.90 0.38 14.07; Cl28 13.07 0.13 11.54; Cl59 15.56 -0.08 13.97; Cl60 12.25 -2.25 13.97; Cl61 13.65 2.71 14.29; Cl62 10.47 0.62 14.29; N73 13.19 -0.07 16.21; H74 13.65 0.71 16.68; H75 13.75 -0.89 16.35; H76 12.29 -0.22 16.67"}, {"state": "NH₃", "formula": "NH₃", "bader_charges_e": {"N1": -1.05}}, {"state": "the surface without its Mn atom and 2 Cl", "formula": "Mn₂₃Cl₄₆", "bonded_neighbours_Å": {"Cl27": "Mn22 2.41, Mn23 2.41", "Cl58": "Mn21 2.30, Mn22 2.53", "Cl59": "Mn14 2.30, Mn23 2.53", "Mn22": "Cl27 2.41, Cl58 2.53, Cl52 2.53, Cl57 2.61, Cl48 2.61, Cl46 2.66", "Mn23": "Cl27 2.41, Cl59 2.53, Cl52 2.53, Cl44 2.61, Cl55 2.61, Cl50 2.66", "Mn21": "Cl58 2.30, Cl63 2.35, Cl57 2.43, Cl56 2.44", "Mn14": "Cl59 2.30, Cl60 2.35, Cl44 2.43, Cl45 2.44"}, "moments_muB": {"cell": 115.0, "sizes on the other Mn": "4.60 to 4.63"}, "gap_eV": {"r²SCAN+rVV10": 2.47, "HSE06-D3(BJ)": 4.17}, "dipole_e_Å": 0.17, "positions_Å": "Mn14 9.83 -2.12 13.86; Mn21 16.43 2.19 13.86; Mn22 15.44 -0.28 11.58; Mn23 12.49 -2.21 11.58; Cl27 13.07 0.13 11.41; Cl58 15.49 0.10 14.08; Cl59 12.12 -2.10 14.08"}, {"state": "MnCl₂(NH₃)", "formula": "MnNH₃Cl₂", "bonded_neighbours_Å": {"Mn1": "Cl2 2.21, Cl3 2.21, N4 2.22"}, "bader_charges_e": {"Mn1": 1.33, "Cl2": -0.71, "Cl3": -0.71, "N4": -1.13}, "moments_muB": {"molecule": 5.0, "Mn1": 4.64, "Cl2": 0.13, "Cl3": 0.13}, "homo_lumo_gap_eV": {"r²SCAN+rVV10": 3.28, "HSE06-D3(BJ)": 4.77}, "positions_Å": "Mn1 7.26 8.43 8.90; Cl2 7.12 9.82 10.60; Cl3 7.08 6.48 7.87; N4 7.98 9.74 7.26; H5 8.00 9.24 6.38; H6 8.92 10.08 7.44; H7 7.40 10.56 7.14"}, {"state": "MnCl₂", "formula": "MnCl₂", "bonded_neighbours_Å": {"Mn1": "Cl2 2.16, Cl3 2.16"}, "bader_charges_e": {"Mn1": 1.31, "Cl3": -0.66}, "moments_muB": {"molecule": 5.0, "Mn1": 4.75, "Cl2": 0.13, "Cl3": 0.13}}]}, "run_times": ["r²SCAN+rVV10 relaxation in our DFT code, with the learned potential PET-MAD choosing the steps, 4 runs (69 to 76 atoms): 179 to 280 s each on 16 vCPUs (AMD EPYC).", "r²SCAN+rVV10 single point in our DFT code, with a search for lower electronic states, 4 runs (69 to 76 atoms): 123 to 435 s each on 16 vCPUs (AMD EPYC, Intel Xeon).", "search for low forms with the learned potential PET-MAD and D3(BJ), 5 runs (69 to 76 atoms): 436 to 1,474 s each on 16 vCPUs (AMD EPYC, Intel Xeon).", "search for low forms with the learned potential PET-MAD and D3(BJ) (72 atoms): 858 s on 32 vCPUs (AMD EPYC).", "rev-vdW-DF2 single point in our DFT code, with a search for lower electronic states, 4 runs (69 to 76 atoms): 45 to 96 s each on 16 vCPUs (AMD EPYC).", "RPBE single point in our DFT code, with a search for lower electronic states, 4 runs (69 to 76 atoms): 33 to 47 s each on 16 vCPUs (AMD EPYC).", "HSE06-D3(BJ) single point in our DFT code, with a search for lower electronic states, 3 runs (69 to 72 atoms): 20 to 24 s each on one H200.", "ωB97M-V single point in our DFT code, with a search for lower electronic states, 2 runs (69 to 72 atoms): 53 to 66 s each on one H200.", "anneals by molecular dynamics, and relaxations with a learned potential, and not DFT, 3 runs (69 to 76 atoms): 83 to 120 s each on one shared H100.", "HSE06-D3(BJ) single point in our DFT code, with a search for lower electronic states (76 atoms): 479 s on 16 vCPUs (AMD EPYC).", "a run of our DFT code that needed more memory (76 atoms): 867 s on 16 vCPUs (Intel Xeon).", "ωB97M-V single point in our DFT code, with a search for lower electronic states, 2 runs (69 to 76 atoms): 72 s each on one H100.", "search for a molecule's low forms with the learned potential OrbMol-v2, 3 runs (3 to 7 atoms): 17 to 31 s each on 8 vCPUs (AMD EPYC, Intel Xeon).", "r²SCAN+rVV10 relaxation of a molecule in our DFT code, with the learned potential OrbMol-v2 choosing the steps, 3 runs (3 to 7 atoms): 15 to 231 s each on 16 vCPUs (AMD EPYC, Intel Xeon).", "r²SCAN+rVV10 single point of a molecule in our DFT code, with a search for lower electronic states, 2 runs (3 to 4 atoms): 36 to 61 s each on 8 vCPUs (AMD EPYC).", "rev-vdW-DF2 single point of a molecule in our DFT code, with a search for lower electronic states, 2 runs (3 to 4 atoms): 23 to 35 s each on 8 vCPUs (AMD EPYC).", "RPBE single point of a molecule in our DFT code, with a search for lower electronic states, 2 runs (3 to 4 atoms): 12 to 20 s each on 8 vCPUs (AMD EPYC).", "HSE06-D3(BJ) single point of a molecule in our DFT code, with a search for lower electronic states (4 atoms): 23 s on 8 vCPUs (AMD EPYC).", "ωB97M-V single point of a molecule in our DFT code, with a search for lower electronic states (4 atoms): 68 s on 8 vCPUs (AMD EPYC).", "r²SCAN+rVV10 single point of a molecule in our DFT code, with a search for lower electronic states (7 atoms): 110 s on 16 vCPUs (AMD EPYC).", "rev-vdW-DF2 single point of a molecule in our DFT code, with a search for lower electronic states (7 atoms): 78 s on 16 vCPUs (Intel Xeon).", "RPBE single point of a molecule in our DFT code, with a search for lower electronic states (7 atoms): 35 s on 16 vCPUs (Intel Xeon).", "HSE06-D3(BJ) single point of a molecule in our DFT code, with a search for lower electronic states (7 atoms): 56 s on 16 vCPUs (Intel Xeon 6975P-C).", "ωB97M-V single point of a molecule in our DFT code, with a search for lower electronic states (7 atoms): 182 s on 16 vCPUs (Intel Xeon 6975P-C).", "HSE06-D3(BJ) single point of a molecule in our DFT code, with a search for lower electronic states (3 atoms): 15 s on one H200.", "ωB97M-V single point of a molecule in our DFT code, with a search for lower electronic states (3 atoms): 23 s on one H200.", "r²SCAN+rVV10 single point of the bulk crystal in our DFT code, with a search for lower electronic states (3 atoms): 7 s on 16 vCPUs (AMD EPYC).", "rev-vdW-DF2 single point of the bulk crystal in our DFT code, with a search for lower electronic states (3 atoms): 6 s on 16 vCPUs (AMD EPYC).", "RPBE single point of the bulk crystal in our DFT code, with a search for lower electronic states (3 atoms): 6 s on 16 vCPUs (AMD EPYC).", "HSE06-D3(BJ) single point of the bulk crystal in our DFT code, with a search for lower electronic states (3 atoms): 14 s on one H100.", "ωB97M-V single point of the bulk crystal in our DFT code, with a search for lower electronic states (3 atoms): 23 s on one H200."]}